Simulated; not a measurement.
{"material": "amorphous HfSiO₄", "defect": "interstitial Pt", "method": "These results are calculated by density functional theory, in the hybrid HSE06 unless a key names another functional. The film is modelled by 6 periodic cells, with no surface, which were chosen from 8 for a low energy, a wide gap and few dangling bonds. First the learned potential PET-MAD-S 1.6 quenched them from the melt at about 70 K/ps, with springs to keep hot anions from pairing. r²SCAN then aged each by keeping whichever of over 100 local disturbances lowered it, and r²SCAN+rVV10 relaxed it to zero stress. Plain r²SCAN then relaxed its atoms once more. Each site is a random hollow of a cell. The film only relaxes about the defect, and isn't melted or annealed with it, so an impurity that was there during growth may be bonded otherwise. The search can move the defect by a bond or more, and to another place at each charge. Our plane-wave PAW DFT code relaxed each charge at fixed volume and spin, first in r²SCAN (500 eV) from distorted starts and from the neighbouring charges' structures, and then in HSE06 (450 eV) from the best of those, at Γ. Spin–orbit coupling and zero-point motion are left out. Charged cells have Kumagai and Oba's correction, and vertical levels that of Gake et al., both in our own code, with the film's dielectric constants from perturbation theory in r²SCAN, at Γ in one to three of its cells.", "known_error": "In our tests, mostly on vacancies, H and main-group guests in oxides and nitrides, a site's thermodynamic level in HSE06 moved by 0.05 eV in VASP at the same structures (root mean square), by 0.2 in a cell four times as large, and by 0.2 with 60% more starts, which moved a mean of six sites by 0.1. Most hardly moved, and a few by 1 eV or more. Those starts moved HSE06's vertical levels by 0.4 eV, and formation energies in both HSE06 and r²SCAN by 0.2, apart from two sites in Si₃N₄. Where we compared them, HSE06's gaps of such cells lay from about 1.5 eV under measured ones (SiO₂ and AlN) to about 1 over (Nb₂O₅), so whether a level near an edge is in a real film's gap isn't settled.", "check_against_measurements": "In HSE06, eleven vertical levels in amorphous oxides were 0.9 eV from measured absorption, photoemission and detrapping energies (root mean square), which misses our bar of 0.6, though an absorption also has the attraction that these leave out. The error in a change was 1.2 eV, against 2.1 for predicting none. HSE06's thermodynamic levels in two silicate glasses failed against redox potentials in melts: under 80% of pairs were in order, and changes were worse than predicting none. A melt compensates each charge and these cells don't, and the errors follow the defect's charge, by about 1 eV for each unit.", "definitions": "A level is the Fermi level at which two relaxed charges are equal in energy, whatever barrier lies between them. A vertical level keeps the atoms of its first charge, and has no attraction between electron and hole. Each method's edges are its own highest filled and lowest empty levels of the same cell with nothing added. They can be tail states, and they and the film's own traps can lie on the miscoordinated atoms that a fast quench leaves. U is the level at which a charge gains an electron less that at which it loses one. It is given only at sites where every carrier is on or beside the defect, and the spin on the Pt changes in both steps with no bond between anions made or broken, so its mean needn't be the difference of the mean levels. A carrier counts as spread if under about half of it lies in a sphere of 15 atoms' volume. So small a cell can't hold a shallow, hydrogen-like state. A state with no unpaired electron is spin-restricted. Each method has its own state of each charge, which is the lowest that it found, except that one with a spread carrier has to be 0.7 eV lower to count, and one with a carrier trapped elsewhere 0.5 eV. Charges that weren't tried can be lower, as the film itself can trap further carriers. A bond is any contact within 0.45 Å of the covalent radii's sum that no third atom bridges at over 80°. Formation energies have the Fermi level at the method's own valence edge, and exchange atoms with fcc Pt. They leave out what the glass itself gained, where undoing the defect shows a gain. If the Pt held all the change, its formal valence would be the charge. An atom's spin or share is that in its Voronoi cell.", "charges_tried": ["+3", "+2", "+1", "0", "−1"], "charges_left_out_as_too_large_for_the_cell": ["+4"], "site": "5 of 6", "place_angstrom": [1.97, 7.05, 2.54], "the_host_cells_atoms_by_number_of_bonds_in_r2scan": {"Hf": {"5": 5, "6": 9, "7": 4}, "O": {"2": 40, "3": 29, "4": 3}, "Si": {"4": 18}}, "structure_before_relaxing_made_from_the_r2scan_host": {"lattice_angstrom": [[11.917, 0.089, -0.048], [0.1, 10.959, -0.023], [-0.044, -0.022, 11.707]], "positions_angstrom": {"Hf1": [8.77, 1.28, 11.3], "Hf2": [3.52, 7.93, 1.06], "Hf3": [5.63, 10.28, 0.23], "Hf4": [7.26, 10.35, 9.0], "Hf5": [11.68, 1.98, 4.82], "Hf6": [3.83, 9.63, 4.35], "Hf7": [6.43, 8.06, 6.2], "Hf8": [4.87, 8.41, 9.19], "Hf9": [7.52, 6.52, 8.94], "Hf10": [10.15, 3.34, 2.2], "Hf11": [7.11, 8.44, 2.9], "Hf12": [7.24, 3.29, 9.19], "Hf13": [11.33, 5.19, 5.19], "Hf14": [0.29, 3.2, 10.49], "Hf15": [1.76, 10.79, 9.39], "Hf16": [8.92, 8.49, 11.28], "Hf17": [0.06, 0.48, 0.44], "Hf18": [10.35, 4.05, 7.98], "O19": [3.36, 3.97, 8.41], "O20": [3.06, 6.53, 9.05], "O21": [10.43, 0.71, 10.25], "O22": [10.52, 1.32, 3.08], "O23": [12.01, 10.23, 8.63], "O24": [5.75, 6.94, 8.07], "O25": [9.33, 9.65, 9.22], "O26": [10.73, 4.71, 10.14], "O27": [1.11, 6.04, 4.98], "O28": [8.04, 8.33, 4.79], "O29": [8.25, 10.84, 2.82], "O30": [1.53, 7.56, 7.08], "O31": [10.36, 8.79, 5.96], "O32": [9.82, 6.41, 4.9], "O33": [5.85, 2.89, 10.71], "O34": [8.52, 4.91, 8.46], "O35": [10.9, 3.3, 6.06], "O36": [6.68, 6.6, 2.67], "O37": [0.69, 7.6, 9.62], "O38": [2.1, 0.93, 7.92], "O39": [6.04, 6.36, 5.38], "O40": [10.88, 8.17, 11.49], "O41": [10.05, 0.55, 7.5], "O42": [5.52, 9.01, 1.8], "O43": [1.62, 1.9, 5.44], "O44": [7.21, 8.32, 9.88], "O45": [6.12, 0.85, 1.35], "O46": [4.07, 4.96, 10.86], "O47": [11.17, 2.48, 0.46], "O48": [8.79, 6.39, 10.75], "O49": [5.72, 9.12, 4.58], "O50": [7.51, 0.25, 7.24], "O51": [1.34, 0.48, 1.91], "O52": [11.59, 3.72, 3.56], "O53": [8.39, 8.41, 1.4], "O54": [8.7, 1.75, 5.4], "O55": [8.72, 2.66, 7.79], "O56": [5.89, 9.38, 7.68], "O57": [8.45, 2.06, 1.49], "O58": [3.17, 10.62, 5.87], "O59": [5.26, 4.59, 3.55], "O60": [1.71, 7.49, 0.34], "O61": [3.64, 10.64, 0.53], "O62": [10.53, 9.63, 3.43], "O63": [11.61, 11.06, 5.31], "O64": [3.98, 2.03, 6.62], "O65": [7.8, 10.4, 11.31], "O66": [11.17, 5.58, 7.12], "O67": [5.84, 3.29, 7.88], "O68": [8.3, 7.44, 7.07], "O69": [1.64, 4.57, 10.28], "O70": [4.63, 8.21, 11.17], "O71": [11.74, 2.81, 8.69], "O72": [3.7, 0.37, 3.22], "O73": [0.91, 9.76, 11.18], "O74": [3.19, 7.84, 5.03], "O75": [5.96, 4.7, 0.99], "O76": [5.39, 10.35, 9.91], "O77": [4.39, 4.5, 6.05], "O78": [10.21, 10.81, 1.0], "O79": [7.63, 1.3, 9.68], "O80": [8.87, 3.71, 3.67], "O81": [2.84, 9.01, 8.9], "O82": [6.82, 2.05, 3.62], "O83": [2.78, 9.19, 2.49], "O84": [6.51, 5.19, 10.09], "O85": [8.66, 3.46, 10.85], "O86": [9.91, 4.9, 1.0], "O87": [6.94, 3.88, 5.46], "O88": [0.75, 8.63, 4.77], "O89": [1.23, 1.33, 10.74], "O90": [4.13, 6.35, 1.94], "Si91": [8.7, 1.27, 6.96], "Si92": [7.29, 1.24, 2.34], "Si93": [7.84, 2.89, 4.58], "Si94": [0.51, 8.15, 11.15], "Si95": [2.66, 1.13, 6.41], "Si96": [5.55, 4.38, 11.16], "Si97": [5.65, 4.84, 5.11], "Si98": [10.5, 10.73, 8.84], "Si99": [9.23, 7.66, 5.71], "Si100": [9.9, 10.86, 2.62], "Si101": [9.46, 4.92, 11.15], "Si102": [11.31, 9.56, 4.89], "Si103": [1.93, 7.63, 8.61], "Si104": [4.38, 3.44, 7.26], "Si105": [5.5, 5.56, 2.29], "Si106": [2.92, 10.8, 1.99], "Si107": [3.04, 4.97, 9.63], "Si108": [1.69, 7.47, 5.45], "Pt109": [1.97, 7.05, 2.54]}}, "gap_in_hse06_ev": 5.92, "gap_in_r2scan_ev": 4.71, "levels": [{"charges": "+3/+2", "above_valence_edge_in_hse06_ev": -0.2, "below_conduction_edge_in_hse06_ev": 6.12, "above_valence_edge_in_r2scan_ev": -0.78, "notes_on_hse06": ["Here it lies below the valence edge, so charge +3 is at best metastable."]}, {"charges": "+2/+1", "above_valence_edge_in_hse06_ev": 1.72, "below_conduction_edge_in_hse06_ev": 4.2, "above_valence_edge_in_r2scan_ev": 0.82}, {"charges": "+1/0", "above_valence_edge_in_hse06_ev": 2.47, "below_conduction_edge_in_hse06_ev": 3.45, "above_valence_edge_in_r2scan_ev": 1.5}, {"charges": "0/−1", "above_valence_edge_in_hse06_ev": 4.65, "below_conduction_edge_in_hse06_ev": 1.27, "above_valence_edge_in_r2scan_ev": 3.55}], "vertical_levels": [{"from_charge": "+3", "to_charge": "+2", "above_valence_edge_in_hse06_ev": 1.49, "below_conduction_edge_in_hse06_ev": 4.43}, {"from_charge": "+2", "to_charge": "+1", "above_valence_edge_in_hse06_ev": 3.17, "below_conduction_edge_in_hse06_ev": 2.75}, {"from_charge": "+1", "to_charge": "+2", "above_valence_edge_in_hse06_ev": 0.32, "below_conduction_edge_in_hse06_ev": 5.6}, {"from_charge": "+1", "to_charge": "0", "above_valence_edge_in_hse06_ev": 4.76, "below_conduction_edge_in_hse06_ev": 1.16}, {"from_charge": "0", "to_charge": "+1", "above_valence_edge_in_hse06_ev": 0.88, "below_conduction_edge_in_hse06_ev": 5.04}, {"from_charge": "−1", "to_charge": "0", "above_valence_edge_in_hse06_ev": 2.07, "below_conduction_edge_in_hse06_ev": 3.85}], "u_by_charge_in_hse06_ev": {"+2": 1.92, "+1": 0.75, "0": 2.18}, "states_in_hse06": [{"charge": "+3", "unpaired_electrons": 1, "carriers": "on or beside the defect", "formation_energy_in_r2scan_ev": 0.9, "correction_included_in_hse06_ev": 2.58, "bonds_of_the_added_Pt": "O at 1.97, O at 1.99, O at 2.01, O at 2.22 Å", "atoms_with_most_spin": [{"atom": "Pt109", "spin": 0.66}, {"atom": "O59", "spin": 0.16, "from_the_added_atom_angstrom": 2.2, "bonds": "Si at 1.69, Si at 1.72, Pt at 2.22 Å"}], "other_minima": [{"uncorrected_energy_over_this_in_hse06_ev": -0.18, "unpaired_electrons": 1, "carriers": "some trapped elsewhere in the film"}, {"uncorrected_energy_over_this_in_hse06_ev": 0.31, "unpaired_electrons": 3, "carriers": "some trapped elsewhere in the film"}], "unpaired_electrons_tried_in_either_method": [1, 3], "starts": {"HSE06": 5, "r²SCAN": 27}, "largest_force_ev_per_angstrom": 0.035, "relaxed_positions_of_atoms_that_moved_over_0.15_angstrom": {"Hf1": [8.86, 1.42, 11.25], "Hf2": [3.45, 8.19, 0.99], "Hf3": [6.0, 9.95, 0.3], "Hf6": [3.98, 9.78, 4.07], "Hf11": [7.01, 8.47, 3.01], "O19": [3.35, 3.82, 8.47], "O27": [1.43, 5.96, 4.96], "O30": [1.72, 7.59, 7.11], "O38": [2.1, 0.74, 7.79], "O39": [5.8, 6.44, 5.45], "O42": [5.26, 8.99, 2.15], "O45": [6.16, 0.62, 1.39], "O47": [11.03, 2.4, 0.36], "O51": [1.44, 0.67, 1.7], "O53": [7.69, 8.67, 1.11], "O58": [3.17, 10.58, 5.62], "O59": [4.85, 4.81, 3.62], "O61": [3.68, 10.31, 0.49], "O65": [7.93, 10.52, 11.21], "O66": [11.4, 5.55, 7.04], "O70": [4.81, 8.1, 11.29], "O72": [3.8, 0.47, 3.01], "O74": [3.08, 7.73, 4.72], "O76": [5.48, 10.32, 10.06], "O81": [2.88, 8.93, 9.03], "O83": [2.61, 9.34, 2.52], "O87": [6.84, 3.99, 5.27], "O88": [0.58, 8.47, 4.85], "O90": [4.04, 6.46, 2.08], "Si97": [5.52, 4.9, 5.2], "Si106": [2.94, 10.87, 1.84], "Pt109": [3.0, 6.03, 3.72]}}, {"charge": "+2", "unpaired_electrons": 0, "carriers": "on or beside the defect", "lowest_of_the_charges_tried_at_fermi_levels": "below 1.72 eV", "formation_energy_in_r2scan_ev": 0.12, "correction_included_in_hse06_ev": 1.32, "bonds_of_the_added_Pt": "O at 1.99, O at 2.00, O at 2.04 Å", "other_minima": [{"uncorrected_energy_over_this_in_hse06_ev": 0.16, "unpaired_electrons": 0}, {"uncorrected_energy_over_this_in_hse06_ev": 0.41, "unpaired_electrons": 2}], "unpaired_electrons_tried_in_either_method": [0, 2], "starts": {"HSE06": 4, "r²SCAN": 25}, "largest_force_ev_per_angstrom": 0.023, "relaxed_positions_of_atoms_that_moved_over_0.15_angstrom": {"Hf2": [3.46, 8.09, 1.06], "Hf3": [5.95, 9.95, 0.33], "Hf6": [3.92, 9.71, 4.12], "Hf11": [6.98, 8.48, 3.03], "O30": [1.7, 7.53, 7.13], "O38": [2.09, 0.75, 7.81], "O42": [5.22, 8.97, 2.16], "O45": [6.17, 0.6, 1.44], "O46": [4.06, 4.81, 10.87], "O47": [11.05, 2.42, 0.37], "O51": [1.46, 0.66, 1.7], "O53": [7.67, 8.7, 1.12], "O58": [3.16, 10.57, 5.67], "O61": [3.71, 10.29, 0.5], "O65": [7.91, 10.52, 11.21], "O70": [4.79, 8.08, 11.31], "O72": [3.77, 0.42, 3.06], "O74": [3.07, 7.69, 4.76], "O76": [5.47, 10.3, 10.07], "O83": [2.59, 9.31, 2.51], "O88": [0.69, 8.69, 4.95], "O90": [4.07, 6.37, 2.09], "Pt109": [2.68, 6.2, 3.51]}}, {"charge": "+1", "unpaired_electrons": 1, "carriers": "on or beside the defect", "lowest_of_the_charges_tried_at_fermi_levels": "above 1.72 eV and below 2.47 eV", "formation_energy_in_r2scan_ev": 0.94, "correction_included_in_hse06_ev": 0.46, "bonds_of_the_added_Pt": "O at 2.03, O at 2.10, O at 2.35 Å", "atoms_with_most_spin": [{"atom": "Pt109", "spin": 0.81}, {"atom": "O74", "spin": 0.12, "from_the_added_atom_angstrom": 2.3, "bonds": "Si at 1.61, Hf at 2.12, Pt at 2.35 Å"}], "unpaired_electrons_tried_in_either_method": [1, 3], "starts": {"HSE06": 2, "r²SCAN": 19}, "largest_force_ev_per_angstrom": 0.023, "relaxed_positions_of_atoms_that_moved_over_0.15_angstrom": {"Hf2": [3.42, 8.01, 1.15], "Hf3": [5.88, 9.92, 0.35], "Hf6": [3.9, 9.7, 4.2], "Hf11": [6.96, 8.44, 3.02], "O27": [1.22, 6.13, 4.89], "O42": [5.2, 8.92, 2.18], "O45": [6.16, 0.56, 1.46], "O51": [1.45, 0.63, 1.72], "O53": [7.66, 8.69, 1.12], "O61": [3.71, 10.3, 0.54], "O65": [7.89, 10.51, 11.2], "O70": [4.74, 8.07, 11.32], "O76": [5.44, 10.28, 10.08], "O83": [2.58, 9.3, 2.55], "O88": [0.72, 8.7, 4.97], "Pt109": [2.68, 6.18, 3.38]}}, {"charge": "0", "unpaired_electrons": 0, "carriers": "on or beside the defect", "lowest_of_the_charges_tried_at_fermi_levels": "above 2.47 eV and below 4.65 eV", "formation_energy_in_r2scan_ev": 2.44, "bonds_of_the_added_Pt": "O at 2.00, O at 2.03, Hf at 2.62 Å", "unpaired_electrons_tried_in_either_method": [0, 2], "starts": {"HSE06": 1, "r²SCAN": 28}, "largest_force_ev_per_angstrom": 0.033, "relaxed_positions_of_atoms_that_moved_over_0.15_angstrom": {"Hf2": [3.41, 7.91, 1.2], "Hf6": [3.81, 9.62, 4.17], "O27": [1.04, 6.07, 5.11], "O30": [1.4, 7.59, 7.23], "O37": [0.71, 7.59, 9.77], "O42": [5.43, 9.11, 1.88], "O51": [1.41, 0.81, 1.86], "O59": [5.42, 4.51, 3.52], "O60": [1.62, 7.48, 0.51], "O61": [3.73, 11.04, 0.49], "O70": [4.52, 8.31, 11.28], "O74": [3.12, 7.84, 5.29], "O83": [2.67, 9.47, 2.3], "O90": [4.14, 6.1, 1.82], "Si105": [5.59, 5.45, 2.23], "Si106": [2.97, 11.07, 1.93], "Si108": [1.56, 7.5, 5.62], "Pt109": [3.57, 6.89, 3.6]}}, {"charge": "−1", "unpaired_electrons": 1, "carriers": "on or beside the defect", "lowest_of_the_charges_tried_at_fermi_levels": "above 4.65 eV", "formation_energy_in_r2scan_ev": 5.99, "correction_included_in_hse06_ev": -0.17, "bonds_of_the_added_Pt": "O at 2.21, Si at 2.21, O at 2.38, Hf at 2.69 Å", "atoms_with_most_spin": [{"atom": "Pt109", "spin": 0.69}, {"atom": "O74", "spin": 0.18, "from_the_added_atom_angstrom": 2.2, "bonds": "Hf at 2.06, Pt at 2.21, Hf at 2.27, Hf at 2.34 Å"}], "unpaired_electrons_tried_in_either_method": [1], "starts": {"HSE06": 1, "r²SCAN": 33}, "largest_force_ev_per_angstrom": 0.014, "relaxed_positions_of_atoms_that_moved_over_0.15_angstrom": {"Hf6": [3.67, 9.47, 4.63], "Hf7": [6.24, 8.12, 6.16], "Hf8": [4.72, 8.53, 8.88], "Hf13": [10.84, 5.09, 5.04], "O20": [2.87, 6.5, 8.9], "O27": [0.51, 6.07, 4.84], "O28": [7.91, 8.47, 4.82], "O30": [1.11, 7.47, 7.1], "O32": [9.43, 6.42, 4.76], "O38": [2.12, 1.06, 8.06], "O39": [5.87, 6.34, 5.33], "O42": [5.6, 8.86, 1.55], "O43": [1.56, 2.03, 5.59], "O44": [7.38, 8.35, 9.99], "O46": [4.06, 5.08, 10.76], "O49": [5.61, 9.11, 4.39], "O51": [1.38, 0.35, 1.99], "O56": [6.23, 9.35, 7.76], "O58": [2.88, 10.67, 5.93], "O61": [3.66, 10.53, 0.66], "O66": [10.79, 5.59, 6.95], "O70": [4.47, 8.29, 10.92], "O72": [3.66, 0.21, 3.44], "O74": [4.25, 8.48, 6.58], "O77": [4.39, 4.37, 5.95], "O80": [9.0, 3.74, 3.76], "O81": [2.63, 9.0, 8.82], "O83": [2.86, 9.04, 2.59], "Si99": [9.07, 7.68, 5.67], "Si103": [1.72, 7.61, 8.55], "Si106": [2.97, 10.65, 2.15], "Si108": [1.38, 7.26, 5.47], "Pt109": [3.55, 6.86, 5.26]}}]}